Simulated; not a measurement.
{"formula": "Mg2NbN3", "space_group": "C2/c", "property": "phonon spectrum", "method": {"name": "harmonic phonons by finite displacements in r²SCAN", "program": "The DFT code for the forces and phonopy 4.13 for the interpolation, with our own scripts for the force constants and sums", "known_error": "In our tests of r²SCAN on insulators without moments, the highest optical frequency at Γ, without any longitudinal shift, was typically 1.3% from the measured one (91 crystals) and the entropy at 298 K 1.2% (62), with nine in ten within about 6 and 4%, but one soft polar mode was 30% too low."}, "notes": ["The force constants are from frozen waves at 6 distinct wavevectors, on a superlattice that is at least 11 Å across.", "The LO–TO splitting is from Born charges and ε∞ found by perturbation theory with r²SCAN.", "The optical frequencies at Γ are without the shift of the longitudinal modes.", "The sums over the modes are given whether or not the crystal survives to each temperature, and leave out anharmonicity and thermal expansion.", "An instability between the calculated wavevectors could be missed, as could a weak one to a uniform strain.", "The Debye temperature is that of a Debye spectrum with the same mean frequency, and can lie far from the usual one, which rests on the sound waves.", "The dispersion's lines are in the reciprocal axes of the conventional cell, and run from Γ up to the wave that doubles the primitive cell. A point with * is interpolated, which is least sure for the lowest branches, and can make a real mode imaginary. At ζ = 0 the longitudinal modes have their shift for that direction.", "Wavevectors q are in the reciprocal axes of the conventional cell.", "The remaining notes are on the crystal's structure and ground state.", "The gap in r²SCAN is typically 20 to 30% too narrow, by our tests."], "values": {"has_imaginary_modes": false, "highest_frequency_cm-1": 845, "optical_frequencies_at_gamma_cm-1": [132, 144, 221, 250, 267, 272, 275, 298, 300, 325, 346, 347, 355, 364, 372, 388, 389, 395, 437, 487, 497, 507, 509, 517, 535, 538, 580, 595, 649, 655, 665, 777, 795], "highest_longitudinal_frequency_at_gamma_cm-1": 845, "frequencies_at_zone_boundary_cm-1": {"q = (1, 0, 0)": [92, 124, 151, 152, 205, 216, 228, 252, 282, 295, 302, 309, 313, 327, 345, 346, 369, 381, 386, 419, 425, 439, 456, 472, 497, 497, 514, 531, 558, 585, 655, 660, 691, 729, 781, 798], "q = (1/2, 1/2, 0)": [97, 118, 148, 174, 181, 184, 224, 237, 267, 277, 299, 301, 314, 322, 329, 354, 359, 381, 403, 412, 413, 440, 472, 474, 505, 507, 547, 547, 560, 571, 605, 634, 686, 750, 797, 822], "q = (1/2, 1/2, 1/2)": [111, 125, 156, 163, 202, 214, 247, 255, 265, 284, 298, 313, 319, 325, 341, 365, 375, 381, 410, 412, 429, 450, 457, 477, 491, 511, 517, 523, 569, 600, 626, 651, 699, 713, 796, 805], "q = (0, 0, 1/2)": [124, 124, 144, 144, 215, 215, 254, 254, 267, 267, 285, 285, 320, 320, 357, 357, 379, 379, 392, 392, 453, 453, 458, 458, 498, 498, 547, 547, 549, 549, 659, 659, 730, 730, 787, 787], "q = (1, 0, 1/2)": [165, 165, 172, 172, 214, 214, 241, 241, 276, 276, 289, 289, 343, 343, 357, 357, 367, 367, 425, 425, 443, 443, 467, 467, 524, 524, 528, 528, 608, 608, 638, 638, 667, 667, 784, 784]}, "dispersion_cm-1": {"(ζ, 0, 0)": {"ζ = 0": [0, 0, 0, 144, 152, 221, 250, 267, 272, 276, 300, 325, 335, 346, 347, 356, 364, 388, 389, 395, 416, 437, 487, 498, 507, 509, 517, 538, 547, 595, 649, 655, 665, 733, 777, 795], "ζ = 1/2*": [75, 85, 140, 147, 178, 208, 228, 259, 272, 289, 304, 304, 331, 335, 345, 354, 357, 388, 397, 400, 413, 441, 477, 493, 495, 518, 526, 532, 535, 594, 636, 671, 674, 733, 778, 798], "ζ = 1": [92, 124, 151, 152, 205, 216, 228, 252, 282, 295, 302, 309, 313, 327, 345, 346, 369, 381, 386, 419, 425, 439, 456, 472, 497, 497, 514, 531, 558, 585, 655, 660, 691, 729, 781, 798]}, "(0, ζ, 0)": {"ζ = 0": [0, 0, 0, 132, 144, 221, 250, 267, 272, 275, 298, 300, 325, 346, 347, 355, 364, 372, 388, 395, 413, 437, 487, 497, 507, 517, 532, 535, 538, 580, 595, 649, 655, 762, 795, 845], "ζ = 1/2*": [74, 107, 156, 166, 184, 206, 211, 225, 263, 278, 290, 310, 321, 331, 337, 340, 375, 380, 401, 404, 419, 446, 465, 474, 508, 514, 519, 530, 553, 579, 626, 656, 663, 752, 795, 830], "ζ = 1": [92, 124, 151, 152, 205, 216, 228, 252, 282, 295, 302, 309, 313, 327, 345, 346, 369, 381, 386, 419, 425, 439, 456, 472, 497, 497, 514, 531, 558, 585, 655, 660, 691, 729, 781, 798]}, "(0, 0, ζ)": {"ζ = 0": [0, 0, 0, 144, 184, 221, 250, 267, 272, 275, 300, 325, 346, 347, 349, 358, 364, 388, 389, 395, 403, 437, 487, 498, 507, 509, 517, 538, 555, 595, 649, 655, 665, 772, 777, 795], "ζ = 1/4*": [66, 75, 133, 149, 190, 208, 242, 259, 268, 277, 302, 303, 333, 334, 351, 363, 373, 385, 388, 399, 412, 443, 475, 488, 497, 507, 519, 545, 550, 583, 651, 657, 693, 759, 780, 796], "ζ = 1/2": [124, 124, 144, 144, 215, 215, 254, 254, 267, 267, 285, 285, 320, 320, 357, 357, 379, 379, 392, 392, 453, 453, 458, 458, 498, 498, 547, 547, 549, 549, 659, 659, 730, 730, 787, 787]}}, "density_of_states": {"bin_width_cm-1": 50, "percent_of_modes": [0, 2, 6, 6, 8, 9, 11, 11, 8, 8, 10, 5, 4, 5, 2, 4, 2]}, "mean_frequency_cm-1": 411, "mean_frequency_by_element_cm-1": {"Mg": 317, "Nb": 252, "N": 527}, "debye_temperature_of_the_mean_frequency_K": 789, "widest_gap_cm-1": 0, "zero_point_energy_meV_per_atom": 76.5, "vibrational_free_energy_meV_per_atom": {"50 K": 76, "100 K": 76, "200 K": 70, "298 K": 58, "600 K": -13, "1000 K": -162}, "vibrational_entropy_J_per_K_mol_atoms": {"50 K": 0.5, "100 K": 2.5, "200 K": 8.8, "298 K": 15.0, "600 K": 29.5, "1000 K": 41.5}, "isochoric_heat_capacity_J_per_K_mol_atoms": {"50 K": 1.3, "100 K": 5.3, "200 K": 13.3, "298 K": 17.9, "600 K": 22.7, "1000 K": 24.1}, "isochoric_specific_heat_at_298_K_J_per_g_K": 0.585, "mean_on_site_force_constant_N_per_m": {"Mg": 157, "Nb": 493, "N": 251}, "rms_displacement_along_one_axis_at_298_K_Å": {"Mg": 0.072, "Nb": 0.058, "N": 0.068}, "rms_displacement_along_one_axis_at_0_K_Å": {"Mg": 0.05, "Nb": 0.032, "N": 0.052}, "rms_displacement_by_axis_at_298_K_Å": {"Mg": {"a": 0.07, "b": 0.074, "c": 0.072}, "Nb": {"a": 0.063, "b": 0.056, "c": 0.054}, "N": {"a": 0.065, "b": 0.071, "c": 0.066}}}, "structure": {"cell": {"a": 9.485, "b": 6.153, "c": 5.7, "beta": 117.83}, "sites": [["Mg", "8f", 0.1649, 0.0806, 0.0772], ["Nb", "4e", 0, 0.4106, 0.25], ["N", "4e", 0, 0.0995, 0.25], ["N", "8f", 0.1563, 0.4303, 0.0736]], "relaxed_in": "r²SCAN", "starting_structure": "a calculated one from the Materials Project"}, "ground_state": {"method": "r²SCAN", "program": "dft", "energy_above_hull_meV_per_atom": 0, "magnetic_order": "none"}, "notes_on_the_results": {"notes": ["The zone's boundary is listed only where a wave doubles the cell. The softest mode there has 69% of its kinetic energy on Nb, 20% on Mg and 11% on N. Nb moves furthest.", "The spectrum has no gap wider than 6 cm⁻¹."]}, "run_times": {"this_property": ["r²SCAN single point (12 atoms, 192 k-points): 13 s on 4 vCPUs (AMD EPYC).", "r²SCAN single point, 84 runs: from 8 s (12 atoms, 192 k-points) to 21 s (24 atoms, 96 k-points) on 16 vCPUs (AMD EPYC), summing to 20 min.", "r²SCAN DFPT permittivity and Born charges with their ground state (12 atoms, 105 k-points, further k-points of its own for the field's response): 18 s on 4 vCPUs (Intel Xeon 6975P-C).", "phonopy, phonon spectrum and thermal properties from given force constants (12 atoms): 4 s on 4 vCPUs (AMD EPYC).", "phonopy, phonon density of states from given force constants (12 atoms): 3 s on 4 vCPUs (AMD EPYC).", "phonopy, phonon dispersion from given force constants (12 atoms): 1 s on 4 vCPUs (AMD EPYC).", "Together these used 5.4 vCPU-hours."]}}